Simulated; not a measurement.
{"formula": "K4NaCe3S8", "space_group": "R-3m", "property": "altermagnetism and spin splitting", "method": {"name": "r²SCAN+rVV10", "program": "dft", "known_error": "Its classing of a given order agreed with a second analysis for all 137 antiferromagnets in our tests, so it is as sure as the calculated order and structure."}, "notes": ["The remaining notes are on the crystal's structure and ground state.", "r²SCAN leaves the 4f electron of trivalent Ce at the Fermi level, which can make an insulator a metal. A partly filled 4f shell has several states in r²SCAN, and a calculation can end in one that is up to 0.1 eV per atom above the lowest.", "r²SCAN+rVV10 can give a metal moments that are too large, or that the real one lacks, and can choose the wrong order."], "caution": "The crystal's structure or ground state is in some doubt; see the notes after the results.", "values": {"is_altermagnet": false, "largest_spin_moment_within_a_sphere_μB": 0.39}, "structure": {"cell": {"a": 8.281, "c": 21.626}, "sites": [["K", "3a", 0, 0, 0], ["K", "9e", 0.5, 0, 0], ["Na", "3b", 0, 0, 0.5], ["Ce", "9d", 0.5, 0, 0.5], ["S", "6c", 0, 0, 0.2364], ["S", "18h", 0.1583, 0.8417, 0.0988]], "relaxed_in": "r²SCAN+rVV10", "starting_structure": "a calculated one from the Alexandria database"}, "ground_state": {"method": "r²SCAN+rVV10", "program": "dft", "energy_above_hull_meV_per_atom": 13, "magnetic_order": "antiferromagnetic", "kind_of_order_is_decided_in_this_method": false}, "notes_on_the_results": {"notes": ["In the calculated order, spins are parallel out to 7.17 Å, and opposed in all of the Ce–Ce pairs at 7.59 Å and in none at 8.28 Å. The real crystal's pattern can be another.", "It isn't an altermagnet, since a translation takes one spin's atoms to the other's, which makes the two spins' bands the same at every k-point. None of the orders that were searched is one.", "The remaining notes are on the crystal's structure and ground state.", "The magnetic order is undecided, since the lowest states are too close to rank with confidence.", "The ground state's Fermi level lies less than 0.1 eV above a gap of about 1.0 eV, with 2 electrons between them for every 32 atoms, and less than 0.1 eV below a gap of about 0.4 eV, with 4 holes between them for every 32 atoms."]}}